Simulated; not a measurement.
{"formula": "LiSc5S8", "space_group": "F-43m", "property": "Bader charges", "method": {"name": "r²SCAN, with Bader's analysis of the density", "program": "our DFT code", "known_error": "In our tests on over 100 crystals, our DFT code's and VASP's mean charges of an element differed by 0.01 e in the median, and by about 0.3 e at most, in perchlorates, where our DFT code's match a calculation with all the electrons."}, "notes": ["A Bader charge is not an oxidation state: in a salt it's usually smaller, and in an alloy it also counts how the atoms share the space.", "Our own script averages the atoms' charges, and gives any maximum of the density on a bond between two like atoms of a non-metal or metalloid to those atoms.", "The remaining notes are on the crystal's structure and ground state.", "The gap in r²SCAN is typically 20 to 30% too narrow, by our tests."], "structure": {"cell": {"a": 10.677}, "sites": [["Li", "4a", 0, 0, 0], ["Sc", "4c", 0.25, 0.25, 0.25], ["Sc", "16e", 0.6303, 0.6303, 0.6303], ["S", "16e", 0.3829, 0.3829, 0.3829], ["S", "16e", 0.8676, 0.8676, 0.8676]], "relaxed_in": "r²SCAN", "starting_structure": "a calculated one from the Alexandria database"}, "values": {"mean_charges_e": {"Li": 0.89, "Sc": 1.89, "S": -1.29}, "mean_basin_volumes_Å3": {"Li": 3.8, "Sc": 10.5, "S": 31.0}}, "ground_state": {"method": "r²SCAN", "program": "our DFT code", "energy_above_hull_meV_per_atom": 46, "magnetic_order": "none"}, "run_times": {"this_property": ["Our DFT code, r²SCAN single point with Bader charges (14 atoms, 5×5×5 k-mesh): 20 s on 4 vCPUs (Intel Xeon)."]}}